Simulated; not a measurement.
{"formula": "Zr9Mo4B", "space_group": "P6_3/mmc", "property": "surface energy and work function", "of": {"face": "(0 0 0 1)", "termination": "half a plane of Mo, with 3 Zr at 0.48 Å beneath it as cut"}, "method": {"name": "r²SCAN on a slab", "program": "dft", "known_error": "In our r²SCAN tests, work functions were 0.2 eV too low on average and up to 0.7 (37 faces of 16 crystals), and five elements' mean surface energies within 21% of measurement; compounds' are untested."}, "notes": ["The surface stress is rough: in our test on one face of a metal, it went from 0.8 to 1.9 N/m with the mesh and the thickness.", "The cut leaves half of one plane on each side, and a face that ends in a whole plane can have very different values.", "The cut breaks 27.9 Zr–Zr (3.19 to 3.25 Å), 13.9 Zr–Mo (2.97 to 3.08 Å) and 4.6 Mo–Mo (2.70 Å) bonds per nm², for the two new faces together.", "The slab is bare and stoichiometric. A learned potential (PET-OMat) chose its cut and starting positions, from which r²SCAN relaxed it. A reconstruction may have been missed, and no other thickness was tried."], "structure": {"cell": {"a": 8.635, "c": 8.569}, "sites": [["Zr", "6h", 0.5399, 0.0798, 0.25], ["Zr", "12k", 0.2032, 0.4064, 0.0558], ["Mo", "2a", 0, 0, 0], ["Mo", "6h", 0.8907, 0.7814, 0.25], ["B", "2c", "1/3", "2/3", 0.25]], "relaxed_in": "r²SCAN", "starting_structure": "a calculated one from the Materials Project", "slab": {"atoms": 112, "thickness_A": 17.1, "surface_cell": {"a": 8.64, "b": 14.96, "gamma": 90.0}}}, "values": {"surface_energy_J_per_m2": 2.28, "work_function_eV": 3.33, "tensile_surface_stress_averaged_over_directions_N_per_m": 2.6, "outer_atoms_move_out_from_slab_middle_A": {"Mo": -0.33}}, "ground_state": {"method": "r²SCAN", "program": "dft", "energy_above_hull_meV_per_atom": 35, "magnetic_order": "none"}, "notes_on_the_results": {"notes": ["Another cut of this face gives 2.3 J/m², as the mean of its two sides."]}, "run_times": {"this_property": ["The learned potential PET-OMat, first guess at the structure, which DFT may not use (28 atoms): 11 s on 4 vCPUs (Intel Xeon).", "The learned potential PET-OMat, screening and relaxations of candidate slabs, 4 runs: from 90 s (at most 167 atoms, 2 faces) to 5.7 min (at most 112 atoms, 11 faces) on 16 vCPUs (AMD EPYC), summing to 11 min.", "r²SCAN relaxation in a fixed cell, 3 runs (cell with vacuum): from 1.7 min (56 atoms, 25 k-points, 6 steps) to 5.3 min (112 atoms, 15 k-points, 10 steps) on 16 vCPUs, summing to 10 min.", "r²SCAN relaxation in a fixed cell, 4 runs (cell with vacuum): from 6 s (56 atoms, 25 k-points, 6 steps) to 13 s (112 atoms, 9 k-points, 8 steps) on one H100 GPU, summing to 42 s.", "r²SCAN single point, 3 runs: from 6.1 min (28 atoms, 441 k-points) to 12 min (28 atoms, 420 k-points) on 4 vCPUs (Intel Xeon), summing to 28 min.", "r²SCAN single point, 2 runs: 10 s (112 atoms, 28 k-points, cell with vacuum) and 10 s (56 atoms, 240 k-points) on one H100 GPU.", "r²SCAN single point, 8 runs: from 19 s (28 atoms, 392 k-points) to 6.0 min (112 atoms, 20 k-points, cell with vacuum) on 16 vCPUs, summing to 20 min.", "Together these used 13 vCPU-hours and 62 s of an H100.", "These runs were for 7 cuts of its faces together."]}}